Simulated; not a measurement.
{"formula": "MgHg3S4", "space_group": "P-43m", "property": "point defect", "of": {"defect": "F on S's site"}, "method": {"name": "HSE06 supercell at one k-point, with the atoms held where r²SCAN+rVV10 left them after a search in PBEsol, and corrected for its size", "program": "VASP 6.6.1, with our DFT code for the band gap and the permittivities, and pydefect 0.10.1 for the correction"}, "notes": ["Charges from +1 to −1 were calculated, in a supercell of 48 atoms whose images lie 10.1 Å apart. There, at one mean-value k-point, away from Γ, VASP relaxed twelve defect structures with PBEsol, and then, with r²SCAN+rVV10, the best at each charge that the defect held. A relaxation stops, often at its first step in the second functional, once it is predicted to gain under 4 meV more in the first or 8 meV in the second, and that gain is counted. One that runs out of steps may have up to 50 meV left. The size correction (after Kumagai and Oba) uses a static permittivity of 16.6.", "Only the nearest neighbours are listed, so longer bonds may be left out.", "A shallow level's depth isn't the hybrid's own, since the model takes its mass and permittivity from the study in r²SCAN.", "The remaining notes are on the crystal's structure and ground state.", "Without spin–orbit coupling, a narrow gap in r²SCAN+rVV10 of a compound of Sb, Te, Hg or Tl can be too wide as well as too narrow."], "values": {"host_band_gap_eV": 1.37, "stable_charges": [1, 0], "transition_levels": [{"charges": "+1/0", "above_valence_band_eV": 1.37, "below_conduction_band_eV": 0.0, "kind": "shallow donor"}]}, "structure": {"cell": {"a": 5.83}, "sites": [["Mg", "1a", 0, 0, 0], ["Hg", "3c", 0, 0.5, 0.5], ["S", "4e", 0.2422, 0.2422, 0.2422]], "relaxed_in": "r²SCAN+rVV10", "starting_structure": "a calculated one from the Alexandria database"}, "ground_state": {"method": "r²SCAN+rVV10", "program": "our DFT code", "energy_above_hull_meV_per_atom": 54, "magnetic_order": "none"}, "notes_on_the_results": {"notes": ["VASP then ran HSE06 on three of the defect's structures and on the perfect cell, with the atoms held. Those are the states that were stable in r²SCAN or might become so, and the hybrid hasn't tested any other charge. The valence-band top is the perfect cell's highest level, moved by r²SCAN's step from its k-point to the true top, and the gap of 1.4 eV is HSE06's by our DFT code. These values leave out spin–orbit coupling, which narrows the ground state's gap by 0.03 eV.", "As the Fermi level rises through the gap, the defect's charge goes from +1 to 0. (+1/0) is shallow: no deeper state of its electron was found, and a hydrogen-like model with a calculated band mass of 0.12 free-electron masses binds it by under 0.01 eV. No negative state was found to be stable in the gap (though the crossing (+1/−1) lies only 0.28 eV inside the conduction band).", "Counting from the valence-band top, the study from r²SCAN+rVV10's energies, in the same gap, has (+1/0) shallow, under 0.01 eV from the conduction-band bottom by a hydrogen-like model.", "At a charge of +1, it has 1 Mg at 1.84 Å, where S had 1 Mg at 2.45 Å and 3 Hg at 2.55 Å (of which 3 Hg are now 2.87 to 3.18 Å away), and lies 0.3 Å off the site."], "on_the_method": {"known_error": "Twenty donors' levels were 0.13 eV from measured ones on average, but the eight deeper than 0.1 eV were 0.3 off and the worst 1.2."}}, "run_times": {"this_property": ["Our DFT code, r²SCAN single point, 2 runs (8 atoms): 7 s (54 k-points) and 13 s (256 k-points) on 4 vCPUs (Intel Xeon).", "Our DFT code, r²SCAN single point with band energies, 2 runs (8 atoms, 108 k-points): 5 s (bands at 3 k-points) and 9 s (bands at 51 k-points) on 4 vCPUs.", "Our DFT code, HSE06 single point (8 atoms, 5×5×5 k-mesh): 22 s on 16 vCPUs (AMD EPYC).", "Our DFT code, r²SCAN single point with band energies (8 atoms, 5×5×5 k-mesh, bands at 4 k-points): 6 s on 4 vCPUs (AMD EPYC).", "Our DFT code, r²SCAN DFPT Γ-point phonons, permittivity and Born charges with their ground state (8 atoms, 108 k-points, 9×9×9 k-mesh for the density and further k-points of its own for the field's response): 50 s on 16 vCPUs (AMD EPYC).", "pydefect, finite-size charge corrections, 16 runs: 2 to 3 s each on 4 vCPUs, summing to 41 s.", "Its runs, timed or not, include those on the perfect crystal, and the semilocal search for the defect's structures."]}}